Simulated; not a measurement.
{"formula": "GeSi", "space_group": "F-43m", "property": "a dopant's or impurity's charge states, levels and formation energy", "of": {"defect": "Ba on Si's site"}, "series": ["Guests on Si's site in GeSi (F-43m)", "Ba on Si's site in different crystals"], "results": {"r²SCAN": {"method": {"name": "r²SCAN supercell at one k-point, searched from several starting structures in PBEsol, corrected for its size, and set against HSE06's band edges, with the energies of the states that are stable or nearly so from a larger supercell of 128 atoms at four k-points", "program": "VASP 6.6.1 for the supercells and the alignment of the band edges, and our DFT code for the host's permittivities, gap in HSE06 and competing phases, with our own scripts for the search, the relaxations and the size correction", "known_error": "As it's run here, against 16 measured levels of s and p elements on a site (12 in Si or Ge), this method was 0.09 eV off on average, or 7% of the gap (34% at worst), where guessing mid-gap is 31% off. That passed our mark. It gave no value for 2 more. The tests of the method as it's run here weren't blind: the calculation, and our rules for which values count, were refined after results on those cases had been seen, though nothing was fitted to them. Formation energies were checked only for 8 interstitial 3d metals in Si, and were 0.43 eV (16%) from measured ones on average, and mostly too low.", "formation_energies": "They are VASP's, all lowered by 0.01 eV, which is our DFT code's difference from it on single points at a charge of 0, each with its own elements. That is because VASP's PAW files here are lighter."}, "values": {"host_band_gap_in_HSE06_eV": 1.09, "stable_charges": [0, -1, -2], "further_charges_may_be_stable": true, "transition_levels": [{"charges": "0/-1", "above_valence_band_eV": 0.75, "below_conduction_band_eV": 0.34}, {"charges": "-1/-2", "above_valence_band_eV": 1.0, "below_conduction_band_eV": 0.09}], "formation_energy_with_fermi_level_at_valence_band_top_eV": {"0": 4.63, "-1": 5.38, "-2": 6.39}, "formation_energy_with_fermi_level_in_mid_gap_eV": 4.63, "growth_for_these_energies": {"favours_the_defect": "most", "chemical_potentials_from_elements_at_0_K_eV": {"Ba": -1.87, "Si": 0.0}, "in_equilibrium_with": ["the phases into which the crystal would decompose, in its place", "elemental Ge", "elemental Si", "solid BaGe₂ from the Materials Project"]}, "unpaired_electrons": {"0": 0, "-1": 1, "-2": 0}, "capture_of_a_carrier": {"check_of_the_relaxation_energy": {"method": "r²SCAN in VASP, on its own structures, corrected for each cell's size", "in_the_first_supercell_at_one_k_point_eV": 0.22, "in_128_atoms_with_four_k_points_eV": 0.14, "note": "If the defect's level is nearly degenerate, those four can hide a real Jahn–Teller distortion, and that cell's value may itself be too low."}, "doubt": "In r²SCAN a larger supercell with four k-points makes the relaxation energy 36% lower. If the defect's level is nearly degenerate, those four can hide a real Jahn–Teller distortion, and that cell's value may itself be too low. Neither cell's value is known to be right. This capture's own is the first cell's, so it and the distance, Huang–Rhys factor, barrier and emission that go with it can't be trusted. The zero-phonon line doesn't depend on it.", "charge_before": -1, "captures": "hole", "zero_phonon_line_eV": 0.75, "relaxation_energy_eV": 0.22, "mean_phonon_energy_meV": 19, "huang_rhys_factor": null, "classical_barrier_to_nonradiative_capture_eV": null, "emission_peak_if_radiative_eV": null, "emission_width_at_300_K_eV": null}}, "bader_charges": {"method": "Bader's partition of r²SCAN's density in our DFT code, on VASP's structures and spins, in units of e. They are usually much smaller than formal charges.", "by_the_cell's_charge": {"0": {"guest": 1.11, "atom_that_it_replaces": 0.34, "nearest_neighbours": [{"element": "Ge", "count": 5, "mean_charge": -0.48, "in_the_perfect_crystal": -0.34}, {"element": "Si", "count": 4, "mean_charge": 0.22, "in_the_perfect_crystal": 0.34}]}, "−1": {"guest": 1.14, "atom_that_it_replaces": 0.34, "nearest_neighbours": [{"element": "Ge", "count": 6, "mean_charge": -0.43, "in_the_perfect_crystal": -0.34}, {"element": "Si", "count": 4, "mean_charge": 0.18, "in_the_perfect_crystal": 0.34}]}, "−2": {"guest": 1.15, "atom_that_it_replaces": 0.34, "nearest_neighbours": [{"element": "Ge", "count": 6, "mean_charge": -0.41, "in_the_perfect_crystal": -0.34}, {"element": "Si", "count": 4, "mean_charge": 0.12, "in_the_perfect_crystal": 0.34}]}}}, "second_code": {"method": "Our DFT code repeated the stable states in r²SCAN as single points on VASP's structures and spins, with its own PAW files and its own energies of the elements. It then searched each for a lower electronic state, with the spin free and the atoms held. The structures, the band edges, any change in a larger supercell and any hydrogen-like estimate are taken from the first calculation, so those aren't checked.", "levels_above_valence_band": {"(0/−1)": {"VASP_eV": 0.75, "dft_eV": 0.75, "difference_as_percent_of_the_gap": 0.0}, "(−1/−2)": {"VASP_eV": 1.0, "dft_eV": 1.0, "difference_as_percent_of_the_gap": -0.4}}, "formation_energy_from_the_elements_in_mid_gap": {"VASP_eV": 2.77, "dft_eV": 2.76, "difference_as_percent": -0.4}, "search_by_charge": {"0": "It found no state more than 0.05 eV lower.", "−1": "It found no state more than 0.05 eV lower.", "−2": "It found no state more than 0.05 eV lower."}}, "g0w0": {"method": "Our DFT code ran G₀W₀ from r²SCAN, without spin–orbit coupling, on the host's own cell, with a k-mesh of 4×4×4, and on the defect's closed shells, with the supercell's 54 sites and one k-point. A closed shell's quasiparticle gives the level with the atoms held, and our own code corrects that for the cell's size, taking its charge as a point. VASP's energy of the relaxation that follows is added where an electron leaves, and subtracted where one arrives. A level that takes several electrons at once is the mean of its steps. These levels weren't converged in the cell's size or checked against measurements, and a d or f level can depend strongly on the functional from which G₀W₀ starts.", "host's_gap_eV": 1.18, "levels": {"(0/−1)": {"r²SCAN's_level_as_percent_of_HSE06's_gap": 69, "G₀W₀'s_level_above_its_valence_band_eV": 0.87, "as_percent_of_its_gap": 74, "steps": [{"from_charge": 0, "to_charge": -1, "G₀W₀'s_level_with_the_atoms_held_eV": 1.33, "r²SCAN's_relaxation_energy_eV": 0.19, "change_in_a_larger_supercell_eV": -0.27}]}, "(−1/−2)": {"r²SCAN's_level_as_percent_of_HSE06's_gap": 92, "G₀W₀'s_level_above_its_valence_band_eV": 1.14, "as_percent_of_its_gap": 97, "steps": [{"from_charge": -2, "to_charge": -1, "G₀W₀'s_level_with_the_atoms_held_eV": 1.18, "r²SCAN's_relaxation_energy_eV": 0.18, "change_in_a_larger_supercell_eV": -0.22}]}}}}, "HSE06": {"method": {"name": "HSE06 supercell at one k-point, with the atoms relaxed from where r²SCAN left them after a search in PBEsol, and corrected for its size, with r²SCAN's changes of energy in a larger supercell of 128 atoms at four k-points", "program": "Our DFT code, after the semilocal runs in VASP 6.6.1, with our own scripts for the search, the relaxations and the size correction", "known_error": "As it's run here, against 18 measured levels of s and p elements on a site (13 in Si or Ge), this method was 0.08 eV off on average, or 9% of the gap (36% at worst), and mostly too high, where guessing mid-gap is 32% off. That passed our mark. The tests of the method as it's run here weren't blind: the calculation, and our rules for which values count, were refined after results on those cases had been seen, though nothing was fitted to them."}, "values": {"host_band_gap_eV": 1.09, "stable_charges": [0, -1, -2], "further_charges_may_be_stable": true, "transition_levels": [{"charges": "0/-1", "above_valence_band_eV": 0.73, "below_conduction_band_eV": 0.36}, {"charges": "-1/-2", "above_valence_band_eV": 0.96, "below_conduction_band_eV": 0.14}], "capture_of_a_carrier": {"check_of_the_relaxation_energy": {"method": "r²SCAN in VASP, on its own structures, corrected for each cell's size", "in_the_first_supercell_at_one_k_point_eV": 0.22, "in_128_atoms_with_four_k_points_eV": 0.14, "note": "If the defect's level is nearly degenerate, those four can hide a real Jahn–Teller distortion, and that cell's value may itself be too low."}, "doubt": "In r²SCAN a larger supercell with four k-points makes the relaxation energy 36% lower. If the defect's level is nearly degenerate, those four can hide a real Jahn–Teller distortion, and that cell's value may itself be too low. Neither cell's value is known to be right. This capture's own is the first cell's, so it and the distance, Huang–Rhys factor, barrier and emission that go with it can't be trusted. The zero-phonon line doesn't depend on it.", "charge_before": -1, "captures": "hole", "zero_phonon_line_eV": 0.73, "relaxation_energy_eV": 0.2, "mean_phonon_energy_meV": 20, "huang_rhys_factor": null, "classical_barrier_to_nonradiative_capture_eV": null, "emission_peak_if_radiative_eV": null, "emission_width_at_300_K_eV": null}}}, "DD-RSH-CAM": {"method": {"name": "DD-RSH-CAM supercell at one k-point, with the atoms relaxed from where r²SCAN left them after a search in PBEsol, and corrected for its size, with r²SCAN's changes of energy in a larger supercell of 128 atoms at four k-points", "program": "Our DFT code, after the semilocal runs in VASP 6.6.1, with our own scripts for the search, the relaxations and the size correction", "known_error": "As it's run here, against 16 measured levels of s and p elements on a site (13 in Si or Ge), this method was 0.10 eV off on average, or 10% of the gap (42% at worst), and mostly too high, where guessing mid-gap is 31% off. That passed our mark. It gave no value for 2 more. The tests of the method as it's run here weren't blind: the calculation, and our rules for which values count, were refined after results on those cases had been seen, though nothing was fitted to them."}, "values": {"host_band_gap_eV": 1.01, "stable_charges": [0, -1, -2], "further_charges_may_be_stable": true, "transition_levels": [{"charges": "0/-1", "above_valence_band_eV": 0.65, "below_conduction_band_eV": 0.36}, {"charges": "-1/-2", "above_valence_band_eV": 0.88, "below_conduction_band_eV": 0.13}]}}}, "formation_energy_from_the_elements_in_mid_gap": {"about": "The guest comes from its element at 0 K, and any atom that it replaces returns to its own, so no compound limits their chemical potentials. The Fermi level is in the middle of HSE06's gap, and each method has its own lowest charge there. The elements have r²SCAN's structures and magnetic orders in each method, but for weak moments and moves worth under 0.05 eV, and any change that r²SCAN found in a larger supercell is added in each. Unless it's noted otherwise, the r²SCAN and rev-vdW-DF2 values are VASP's, shifted by our DFT code's difference from it on single points in r²SCAN. The HSE06 value comes from the same code and supercells as its levels, with no dispersion forces. The rev-vdW-DF2 value comes from single points in VASP on r²SCAN's structures and spins, at each charge within 0.5 eV of the lowest in r²SCAN. HSE06's and rev-vdW-DF2's formation energies haven't been checked against measurements.", "r²SCAN": {"program": "VASP, shifted towards our DFT code", "charge": 0, "energy_eV": 2.76}, "HSE06": {"program": "our DFT code", "charge": 0, "energy_eV": 2.97, "by_charge_with_fermi_level_at_valence_band_top_eV": {"0": 2.97, "−1": 3.71, "−2": 4.66}}, "rev-vdW-DF2": {"program": "VASP, shifted towards our DFT code", "charge": 0, "energy_eV": 2.26}, "agreement": {"on_the_sign": "they agree", "spread_eV": 0.71, "spread_as_percent_of_the_mean_size": 27}}, "explaining_quantities": {"about": "These are for the first supercell, and the charges that came out stable, except those whose energy is only an estimate. Each functional relaxes from the last one's structure, and stops once it's predicted to gain under 8 meV more (16 in r²SCAN, after its first step), so distances may be a few hundredths of an Å off its own minimum, or still the last one's. One k-point can split bonds that should be equal, by as much as 6% for a soft centre in a narrow gap, and so a splitting of that size doesn't show a real distortion. A guest's move off its site may be false too. Orbitals are Kohn–Sham ones at the supercell's one k-point, which misses the band edges, and count from that functional's own valence-band top with no correction for the cell's charge, so they aren't transition levels. The nearest atoms needn't all be bonded.", "host_band_edges_on_r²SCAN's_structure_with_the_mean_potentials_aligned": {"r²SCAN": {"valence_band_top_eV": 0.0, "conduction_band_bottom_eV": 0.78}, "HSE06": {"valence_band_top_eV": -0.21, "conduction_band_bottom_eV": 0.89}}, "host_static_permittivity_in_r²SCAN_principal_values": [13.0, 13.0, 13.0], "r²SCAN": {"moments_and_shares": "within VASP's atomic spheres", "nearest_atoms_of_the_replaced_atom_Å": {"Ge": [2.4, 2.4, 2.41, 2.4]}, "by_charge": {"0": {"nearest_atoms_Å": {"Ge": [2.85, 2.87, 3.04, 3.04, 3.47, 3.49], "Si": [3.3, 3.31, 3.35, 3.36]}, "guest_off_its_site_Å": 1.23, "largest_move_of_a_host_atom_Å": 1.02, "the_cell's_moment_μB": 0, "highest_filled_orbital": {"eV": -0.07, "percent_on_the_guest": 7}, "lowest_empty_orbital": {"eV": 0.91, "percent_on_the_guest": 4}}, "-1": {"nearest_atoms_Å": {"Ge": [3.02, 3.02, 3.05, 3.05, 3.51, 3.51], "Si": [3.31, 3.31, 3.31, 3.32]}, "guest_off_its_site_Å": 1.24, "largest_move_of_a_host_atom_Å": 1.14, "the_cell's_moment_μB": 1, "moment_on_the_guest_μB": 0.01, "highest_filled_orbital": {"eV": 0.5, "percent_on_the_guest": 3}, "lowest_empty_orbital": {"eV": 0.87, "percent_on_the_guest": 4}}, "-2": {"nearest_atoms_Å": {"Ge": [3.06, 3.06, 3.16, 3.16, 3.54, 3.54], "Si": [3.28, 3.29, 3.29, 3.29]}, "guest_off_its_site_Å": 1.25, "largest_move_of_a_host_atom_Å": 1.3, "the_cell's_moment_μB": 0, "highest_filled_orbital": {"eV": 0.5, "percent_on_the_guest": 3}, "lowest_empty_orbital": {"eV": 1.23, "percent_on_the_guest": 1}}}}, "HSE06": {"moments_and_shares": "Hirshfeld's and Voronoi's, in our DFT code", "nearest_atoms_of_the_replaced_atom_Å": {"Ge": [2.4, 2.4, 2.41, 2.4]}, "by_charge": {"0": {"nearest_atoms_Å": {"Ge": [2.85, 2.87, 3.08, 3.08, 3.42, 3.44], "Si": [3.28, 3.29, 3.32, 3.33]}, "guest_off_its_site_Å": 1.27, "largest_move_of_a_host_atom_Å": 1.02, "the_cell's_moment_μB": 0, "highest_filled_orbital": {"eV": 0.01, "percent_on_the_guest": 8}, "lowest_empty_orbital": {"eV": 1.25, "percent_on_the_guest": 4}}, "-1": {"nearest_atoms_Å": {"Ge": [3.02, 3.02, 3.08, 3.08, 3.47, 3.48], "Si": [3.29, 3.29, 3.29, 3.3]}, "guest_off_its_site_Å": 1.28, "largest_move_of_a_host_atom_Å": 1.14, "the_cell's_moment_μB": 1, "moment_on_the_guest_μB": 0.04, "highest_filled_orbital": {"eV": 0.57, "percent_on_the_guest": 3}, "lowest_empty_orbital": {"eV": 1.17, "percent_on_the_guest": 4}}, "-2": {"nearest_atoms_Å": {"Ge": [3.08, 3.08, 3.15, 3.15, 3.5, 3.51], "Si": [3.27, 3.27, 3.27, 3.28]}, "guest_off_its_site_Å": 1.29, "largest_move_of_a_host_atom_Å": 1.31, "the_cell's_moment_μB": 0, "highest_filled_orbital": {"eV": 0.55, "percent_on_the_guest": 3}, "lowest_empty_orbital": {"eV": 1.57, "percent_on_the_guest": 1}}}}, "DD-RSH-CAM": {"moments_and_shares": "Hirshfeld's and Voronoi's, in our DFT code", "nearest_atoms_of_the_replaced_atom_Å": {"Ge": [2.4, 2.4, 2.41, 2.4]}, "by_charge": {"0": {"nearest_atoms_Å": {"Ge": [2.86, 2.88, 3.08, 3.08, 3.4, 3.42], "Si": [3.26, 3.28, 3.31, 3.32]}, "guest_off_its_site_Å": 1.29, "largest_move_of_a_host_atom_Å": 1.04, "the_cell's_moment_μB": 0, "highest_filled_orbital": {"eV": -0.04, "percent_on_the_guest": 8}, "lowest_empty_orbital": {"eV": 1.19, "percent_on_the_guest": 4}}, "-1": {"nearest_atoms_Å": {"Ge": [3.02, 3.02, 3.08, 3.08, 3.45, 3.46], "Si": [3.28, 3.28, 3.28, 3.28]}, "guest_off_its_site_Å": 1.3, "largest_move_of_a_host_atom_Å": 1.15, "the_cell's_moment_μB": 1, "moment_on_the_guest_μB": 0.04, "highest_filled_orbital": {"eV": 0.5, "percent_on_the_guest": 3}, "lowest_empty_orbital": {"eV": 1.1, "percent_on_the_guest": 3}}, "-2": {"nearest_atoms_Å": {"Ge": [3.08, 3.09, 3.15, 3.15, 3.48, 3.49], "Si": [3.25, 3.26, 3.26, 3.26]}, "guest_off_its_site_Å": 1.31, "largest_move_of_a_host_atom_Å": 1.31, "the_cell's_moment_μB": 0, "highest_filled_orbital": {"eV": 0.49, "percent_on_the_guest": 3}, "lowest_empty_orbital": {"eV": 1.48, "percent_on_the_guest": 1}}}}}, "structure": {"host": {"relaxed_in": "r²SCAN", "relaxed_by": "our DFT code", "cell": {"a": 5.547}, "sites": [["Ge", "4a", 0, 0, 0], ["Si", "4c", 0.25, 0.25, 0.25]], "starting_structure": "a calculated one from the Materials Project"}, "defect_in_r²SCAN": {"supercell_vectors_Å": [[-8.32, 0.0, 8.32], [0.0, 8.32, 8.32], [-8.32, 8.32, 0.0]], "the_16_nearest_atoms_from_the_guest_by_charge_Å": {"0": [["Ge", -1.99, 0.52, 1.97], ["Ge", 1.97, 0.63, -1.99], ["Ge", 1.14, -2.54, 1.22], ["Ge", -1.24, -2.52, -1.16], ["Si", 2.86, 1.63, 0.01], ["Si", -0.04, 1.63, -2.88], ["Si", -0.08, 1.61, 2.94], ["Si", -2.95, 1.6, 0.05], ["Ge", 1.31, 2.89, 1.4], ["Ge", -1.42, 2.89, -1.33], ["Si", 2.63, -1.34, 2.72], ["Si", -2.74, -1.34, -2.66], ["Si", 2.74, -1.39, -2.76], ["Si", -2.9, -1.36, 2.89], ["Si", -0.05, 4.32, 0.04], ["Ge", 4.08, 0.1, 1.43]], "-1": [["Ge", -2.07, 0.74, 2.07], ["Ge", 2.07, 0.74, -2.08], ["Ge", -1.19, -2.54, -1.19], ["Ge", 1.18, -2.55, 1.18], ["Si", 2.88, 1.63, 0.0], ["Si", 0.0, 1.63, 2.88], ["Si", -2.89, 1.62, -0.01], ["Si", -0.01, 1.62, -2.9], ["Ge", 1.38, 2.92, 1.38], ["Ge", -1.39, 2.91, -1.39], ["Si", 2.69, -1.35, 2.69], ["Si", -2.7, -1.36, -2.7], ["Si", 2.75, -1.37, -2.77], ["Si", -2.77, -1.37, 2.75], ["Si", -0.01, 4.32, -0.01], ["Ge", 4.12, 0.1, 1.39]], "-2": [["Ge", -1.19, -2.55, -1.19], ["Ge", 1.18, -2.56, 1.18], ["Ge", 2.15, 0.85, -2.15], ["Ge", -2.15, 0.85, 2.15], ["Si", 2.85, 1.62, 0.02], ["Si", 0.02, 1.62, 2.86], ["Si", -2.87, 1.6, -0.03], ["Si", -0.03, 1.6, -2.88], ["Ge", -1.41, 2.92, -1.41], ["Ge", 1.39, 2.94, 1.39], ["Si", 2.69, -1.37, 2.69], ["Si", -2.71, -1.38, -2.71], ["Si", -2.75, -1.36, 2.7], ["Si", 2.7, -1.36, -2.75], ["Si", -0.02, 4.31, -0.01], ["Ge", 1.38, 0.09, 4.11]]}}}, "notes": {"on all the methods": ["Charges from 0 to −2 were calculated, in a supercell of 54 atoms whose images lie 11.8 Å apart. There, at one mean-value k-point, away from Γ, VASP relaxed 47 defect structures with PBEsol, and then, with r²SCAN, the best at each charge that the defect held. A relaxation stops, often at its first step in the second functional, once it is predicted to gain under 4 meV more in the first or 8 meV in the second (16 after its first step), and that gain is counted. One that runs out of steps may have up to 50 meV left. The size correction (after Kumagai and Oba) uses a static permittivity of 13.0. Of the structures in PBEsol, 36 began from random distortions, at charges of 0, −1 and −2. Where PBEsol left other forms near the best there, the lowest few were relaxed in r²SCAN too. That stage found no clearly lower state that is counted.", "No run was made at a positive charge, since the search stops where PBEsol shows no level of the defect's own for more holes, so such a state isn't ruled out. That near the conduction-band bottom, and at so high a charge, (−1/−2) may not lie in the gap at all, given the error of the correction for the cell's size.", "This Ba has no valence electron left to give once the defect's charge is −2, so at 0 the further holes are on the host's atoms.", "At a charge of 0 and −1 the larger supercell changed the energy by far more than is usual, so the two cells may have relaxed to different structures, and the energies and levels there are less sure. The capture's numbers may then be far off, since its energy includes that change, and its relaxation is the first cell's.", "Only the nearest neighbours are listed, so longer bonds may be left out.", "Every value leaves out spin–orbit coupling, which in r²SCAN narrows the host's gap by 0.06 eV (7%).", "The host was relaxed with its symmetry kept. On a coarser k-mesh that both codes took, VASP's gap with the supercell's PAW files differs from our DFT code's in HSE06 by +0.009 eV (+0.9%), and in DD-RSH-CAM by +0.058 eV (+5.8%). The conduction-band bottom is set by our DFT code's gap, so depths below it from VASP's cells would change by as much against VASP's own.", "DD-RSH-CAM's share of exact exchange comes from the electronic permittivity in r²SCAN, and wasn't made self-consistent. Fitted to the screening in the random-phase approximation on r²SCAN's bands, its inverse range is 1.22 Å⁻¹.", "The search can still miss a lower structure. In 91 settled defects of a random sample, twelve further random starting structures at each charge that they held lowered the least energy at some Fermi level by over 0.1 eV in 11, in r²SCAN's first supercell. The median of those falls was 0.4 eV (17% of the gap), and the largest 1.9 eV. Counting unstable charges too, 27 of 424 states fell by over 0.1 eV. This record's values include no such further random structures.", "To scale any error here, 0.1 eV is 9.1% of this crystal's gap in HSE06. The tests and other runs of ours that the methods' notes cite mostly used earlier builds of the programs."], "on r²SCAN": ["Aligned by the mean electrostatic potential, HSE06's valence-band top lies 0.21 eV below r²SCAN's, and its conduction-band bottom 0.11 eV above r²SCAN's, whose gap is 0.78 eV with the supercell's settings. Unless it is said below, a deep level stays put while those edges move, so its depth changes by that edge's shift.", "With r²SCAN, VASP also relaxed the states that are stable or nearly so in a larger supercell, of 128 atoms whose images lie 15.7 Å apart, and corrected them likewise. That changed their energies by +0.84 eV at 0, +0.57 eV at −1 and +0.35 eV at −2. In that cell they and the perfect crystal were last relaxed with four k-points in place of one, which by itself changed their energies by up to 0.43 eV. The results include those changes, while the structures and the relaxation that follows a capture are the first cell's. Any other charge takes the change of the nearest one that was repeated. Counting from the valence-band top, the first cell alone gave (0/−1) at 1.02 eV. A still larger cell might move (0/−1), (−1/−2) and the formation energy by up to as much again, either way.", "At a charge of −2, it has 6 Ge at 3.06 to 3.54 Å and 4 Si at 3.29 Å, where Si had 4 Ge at 2.40 Å, and lies 1.3 Å off the site, and 2 Ge atoms have moved 1.3 Å away from the defect's site. At a charge of −1, with one unpaired electron and 41% of the atoms' spin on two Ge, it has 6 Ge at 3.02 to 3.51 Å and 4 Si at 3.31 Å, where Si had 4 Ge at 2.40 Å, and lies 1.2 Å off the site, and 2 Ge atoms have moved 1.1 Å away from the defect's site. At a charge of 0, it has 5 Ge at 2.85 to 3.47 Å and 4 Si at 3.30 to 3.36 Å, where Si had 4 Ge at 2.40 Å, and lies 1.2 Å off the site, and 2 Ge atoms have moved 0.9 to 1.0 Å away from the defect's site.", "These energies put the crystal 14 meV per atom above its competing phases of other formulas, which is within the functional's error, so it is taken as level with them, which narrows the chemical potentials' range or fixes them.", "At a charge of −1 the defect can capture a hole from the valence-band top, which frees 0.75 eV. The atoms then move, by 3.4 amu^½ Å in mass-weighted distance, and give 0.22 eV to phonons. By the forces that set off that motion, the phonons' mean energy is 19 meV. Any error in HSE06's gap passes into these energies. In our tests of an earlier version of this method in GaN, emission peaks were 0.15 to 0.9 eV too low, or 4 to 26% of its gap. In r²SCAN a larger supercell with four k-points makes the relaxation energy 36% lower. If the defect's level is nearly degenerate, those four can hide a real Jahn–Teller distortion, and that cell's value may itself be too low. Neither cell's value is known to be right. This capture's own is the first cell's, so it and the distance, Huang–Rhys factor, barrier and emission that go with it can't be trusted. The zero-phonon line doesn't depend on it.", "The supercell's shape and volume were held, and the strain around this Ba reaches its images, so the formation energies may be too high or too low.", "The level (−1/−2) lies inside r²SCAN's own conduction band, and would leave the gap if it moved with that edge to HSE06's.", "The chemical potentials rest on energies at 0 K in r²SCAN, by our DFT code, of the elements, the host and any competing phases, each relaxed within its symmetry and searched for lower magnetic states in small cells. Those phases were picked from lists of known and predicted crystals by earlier calculations and learned potentials' estimates, so one may have been missed. Unmeasured cells that seem to be only the host with a little of the guest weren't counted."], "on HSE06": ["Our DFT code then relaxed the perfect cell and three of the defect's structures in HSE06, on the same lattice. The perfect cell's atoms hardly moved. The valence-band top is the perfect cell's highest level, moved by HSE06's step from its k-point to the true top, and the gap of 1.1 eV is HSE06's by our DFT code.", "At each structure's end our DFT code searched for a lower electronic state, with the net spin free. The atoms were held in that search, so it can miss a state that is lower only once they have moved. For the states that count it found none more than 0.03 eV lower.", "With r²SCAN, VASP also relaxed the states that are stable or nearly so in a larger supercell, of 128 atoms whose images lie 15.7 Å apart, and corrected them likewise. That changed their energies by +0.84 eV at 0, +0.57 eV at −1 and +0.35 eV at −2. In that cell they and the perfect crystal were last relaxed with four k-points in place of one, which by itself changed their energies by up to 0.43 eV. HSE06 wasn't run in that cell, and its energies at those charges are given the same changes. A still larger cell might move a level by up to as much again, either way. Any other charge takes the change of the nearest one that was repeated.", "As the Fermi level rises through the gap, the defect's charge goes from 0 to −1, then −2. (0/−1) lies 0.73 eV above the valence-band top and 0.36 eV below the conduction-band bottom. (−1/−2) lies 0.96 eV above the valence-band top and 0.14 eV below the conduction-band bottom. No positive state was found to be stable in the gap.", "Counting from the valence-band top, the study from r²SCAN's energies, in the same gap, has (0/−1) at 0.75 eV; (−1/−2) at 1.00 eV.", "At a charge of −2, it has 6 Ge at 3.08 to 3.51 Å and 4 Si at 3.27 Å, where Si had 4 Ge at 2.40 Å, and lies 1.3 Å off the site, and 2 Ge atoms have moved 1.3 Å away from the defect's site. At a charge of −1, with one unpaired electron and 43% of the atoms' spin on two Ge and two Si, it has 6 Ge at 3.02 to 3.48 Å and 4 Si at 3.29 Å, where Si had 4 Ge at 2.40 Å, and lies 1.3 Å off the site, and 2 Ge atoms have moved 1.1 Å away from the defect's site. At a charge of 0, it has 6 Ge at 2.85 to 3.44 Å and 4 Si at 3.28 to 3.33 Å, where Si had 4 Ge at 2.40 Å, and lies 1.3 Å off the site, and 2 Ge atoms have moved 0.9 to 1.0 Å away from the defect's site.", "The defect's own relaxation in HSE06 gained 0.01 eV at 0, 0.01 eV at −1 and 0.01 eV at −2.", "At a charge of −1 the defect can capture a hole from the valence-band top, which frees 0.73 eV. The atoms then move, by 3.4 amu^½ Å in mass-weighted distance, and give 0.20 eV to phonons. By the forces that set off that motion, the phonons' mean energy is 20 meV. Any error in HSE06's gap passes into these energies. This hybrid's light, as it's calculated here, wasn't checked against measurement. In r²SCAN a larger supercell with four k-points makes the relaxation energy 36% lower. If the defect's level is nearly degenerate, those four can hide a real Jahn–Teller distortion, and that cell's value may itself be too low. Neither cell's value is known to be right. This capture's own is the first cell's, so it and the distance, Huang–Rhys factor, barrier and emission that go with it can't be trusted. The zero-phonon line doesn't depend on it.", "The charge −1 is stable by only 0.11 eV, which is within this method's error, so it may not be stable at all."], "on DD-RSH-CAM": ["Our DFT code then relaxed the perfect cell and three of the defect's structures in DD-RSH-CAM, on the same lattice. The perfect cell's atoms hardly moved. The valence-band top is the perfect cell's highest level, moved by DD-RSH-CAM's step from its k-point to the true top, and the gap of 1.0 eV is DD-RSH-CAM's by our DFT code. DD-RSH-CAM's share of exact exchange falls from 100% at short range to 8% at long range, which is the inverse of the crystal's electronic permittivity, and is half way between at 0.4 Å.", "At each structure's end our DFT code searched for a lower electronic state, with the net spin free. The atoms were held in that search, so it can miss a state that is lower only once they have moved. For the states that count it found none more than 0.03 eV lower.", "With r²SCAN, VASP also relaxed the states that are stable or nearly so in a larger supercell, of 128 atoms whose images lie 15.7 Å apart, and corrected them likewise. That changed their energies by +0.84 eV at 0, +0.57 eV at −1 and +0.35 eV at −2. In that cell they and the perfect crystal were last relaxed with four k-points in place of one, which by itself changed their energies by up to 0.43 eV. DD-RSH-CAM wasn't run in that cell, and its energies at those charges are given the same changes. A still larger cell might move a level by up to as much again, either way. Any other charge takes the change of the nearest one that was repeated.", "As the Fermi level rises through the gap, the defect's charge goes from 0 to −1, then −2. (0/−1) lies 0.65 eV above the valence-band top and 0.36 eV below the conduction-band bottom. (−1/−2) lies 0.88 eV above the valence-band top and 0.13 eV below the conduction-band bottom. No positive state was found to be stable in the gap.", "Counting from the valence-band top, the study from r²SCAN's energies, in HSE06's gap of 1.1 eV, has (0/−1) at 0.75 eV; (−1/−2) at 1.00 eV. That puts (0/−1) 0.34 eV and (−1/−2) 0.09 eV below HSE06's conduction-band bottom.", "At a charge of −2, it has 6 Ge at 3.08 to 3.49 Å and 4 Si at 3.26 Å, where Si had 4 Ge at 2.40 Å, and lies 1.3 Å off the site, and 2 Ge atoms have moved 1.3 Å away from the defect's site. At a charge of −1, with one unpaired electron and 41% of the atoms' spin on two Ge and two Si, it has 6 Ge at 3.02 to 3.46 Å and 4 Si at 3.28 Å, where Si had 4 Ge at 2.40 Å, and lies 1.3 Å off the site, and 2 Ge atoms have moved 1.2 Å away from the defect's site. At a charge of 0, it has 6 Ge at 2.86 to 3.42 Å and 4 Si at 3.26 to 3.32 Å, where Si had 4 Ge at 2.40 Å, and lies 1.3 Å off the site, and 2 Ge atoms have moved 0.9 to 1.0 Å away from the defect's site.", "The defect's own relaxation in DD-RSH-CAM gained 0.02 eV at 0, 0.02 eV at −1 and 0.02 eV at −2.", "At a charge of −1 the defect can capture a hole from the valence-band top, which frees 0.65 eV. The atoms then move, by 3.4 amu^½ Å in mass-weighted distance, and give 0.17 eV to phonons. By the forces that set off that motion, the phonons' mean energy is 21 meV. Any error in DD-RSH-CAM's gap passes into these energies. This hybrid's light, as it's calculated here, wasn't checked against measurement. In r²SCAN a larger supercell with four k-points makes the relaxation energy 36% lower. If the defect's level is nearly degenerate, those four can hide a real Jahn–Teller distortion, and that cell's value may itself be too low. Neither cell's value is known to be right. This capture's own is the first cell's, so it and the distance, Huang–Rhys factor, barrier and emission that go with it can't be trusted. The zero-phonon line doesn't depend on it.", "The charge −1 is stable by only 0.11 eV, which is within this method's error, so it may not be stable at all."]}, "run_times": ["HSE06 single point, with a search for lower states, in our DFT code (54 atoms): 113 s on 8 vCPUs (AMD EPYC).", "HSE06 relaxation, with a search for lower states, in our DFT code (54 atoms): 66 s on 8 vCPUs (AMD EPYC).", "HSE06 band edges of the host in our DFT code (2 atoms): 5 s on 16 vCPUs (AMD EPYC).", "HSE06 relaxation, with a search for lower states, in our DFT code, 3 runs (54 atoms): 11 to 26 s each on one H200.", "DD-RSH-CAM single point, with a search for lower states, in our DFT code (54 atoms): 104 s on 8 vCPUs (AMD EPYC).", "DD-RSH-CAM relaxation, with a search for lower states, in our DFT code (54 atoms): 64 s on 8 vCPUs (AMD EPYC).", "DD-RSH-CAM band edges of the host in our DFT code (2 atoms): 7 s on 16 vCPUs (AMD EPYC).", "DD-RSH-CAM relaxation, with a search for lower states, in our DFT code, 3 runs (54 atoms): 21 to 31 s each on one H200.", "HSE06 single point, with a search for lower states, in our DFT code (54 atoms): 13 s on one H200.", "DD-RSH-CAM single point, with a search for lower states, in our DFT code (54 atoms): 16 s on one H200.", "HSE06 single point of a reference in our DFT code, 2 runs (1 to 2 atoms): 7 to 9 s each on 8 vCPUs (AMD EPYC).", "r²SCAN single point, with a search for lower states, in our DFT code, 4 runs (54 atoms): 35 to 102 s each on 8 vCPUs (AMD EPYC, Intel Xeon).", "r²SCAN single point of a reference in our DFT code, 2 runs (1 to 2 atoms): 2 to 6 s each on 8 vCPUs (AMD EPYC, Intel Xeon).", "G₀W₀ of the host in our DFT code (2 atoms): 7 s on 16 vCPUs (AMD EPYC).", "G₀W₀ of a doped supercell in our DFT code, 2 runs (54 atoms): 46 to 57 s each on 16 vCPUs (AMD EPYC)."]}